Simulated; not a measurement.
{"title": "The resistivity that dilute F adds to CoSi2", "method": "Plane-wave PAW DFT in our DFT code, at 570 eV with a Fermi–Dirac smearing of 0.1 eV. In a small cell of 81 sites, r²SCAN relaxed each defect from one or more shaken starts with no symmetry, and the lowest end was searched for lower electronic and magnetic states in each functional but LAK, which is run without spin, and only where r²SCAN finds no moment. A moment that gains under 0.01 eV is dropped. That form, and up to two within 0.2 eV of it, were then relaxed with their symmetry held in a large cell of 192 sites at the crystal's own lattice, which chose between them. The resistivity is that of a lone defect in the infinite metal, to all orders in the large cell's self-consistent potential (on 3×3×3 k-points), and is averaged over its equivalent sites and orientations. One at.% is one defect for each 100 of the crystal's atoms. Between the sites, a separate search in that small cell began from the host's own relaxed interstitials, with the guest in the place of a neighbouring host atom. Up to five of its lowest new ends were further starts, and were ranked in the large cell too. One is taken if it's lower by about 0.02 eV or more. PBEsol, RPBE and LAK take the same structure, scaled to their own volume of the crystal. It's the cold, dilute limit, with no phonons, clusters or Kondo effect, and with no spin–orbit coupling unless that is named.", "our tests": "In our r²SCAN tests on about ten symmetric defects in six good metals, a denser mesh or a smearing of 0.04 eV changed the resistivity by at most 2%, and a cell of half the size by at most 4% (or 5% for one very weak scatterer). On 28 impurities' places, about twice as many fresh starts of the same kinds found nothing lower by more than about 0.01 eV, but other kinds of start often did. The functionals' spread is no bound on the error. Every guest between the sites also had a separate search, which began with it in a host atom's place. That found a lower form for about one in twelve, all in compounds, and their records give that form or tell of it. About half of all the guests between the sites also had a wider search in VASP, which led to a form lower than ours for about 4% of them, so some of the rest probably have one too. Where H, B, C, N, O, F, P, S, Cl or Ar stands for a host atom, it was also searched from farther off that site. That found a lower form or pair at about one site in five, as their records say. Other guests had that search only in a few roomy hosts. About 600 of the searched sites also had a wider search in VASP, which led to a still lower form or pair at about 4% of them, so some of the rest probably have one too.", "lab check": "This method passed its lab check on elemental metals. The main method differed from the measured residual resistivities of 67 solutes and vacancies, in 12 elemental metals, by 30% on average, where our limit for passing is 35%. The 6 vacancies were off by a factor of 1.6 on average (5 too high), and the 12 solutes in cobalt by a factor of 1.6 on average (11 too low). The worst was a magnetic solute, too low by a factor of 4.9 in r²SCAN, but within a quarter in three other functionals. The main method differed from 6 less certain values, among them Ru's only two, by a factor of 2.3 on average. We found no measurement for Rh, Ir or a compound.", "host": {"formula": "CoSi2", "structure": "fluorite", "space group": "Fm-3m (225)", "a, b and c in r²SCAN, Å": [5.316, 5.316, 5.316]}, "defects": [{"defect": "F as an extra atom that has pushed Co off its site", "the added resistivity in the dilute limit, in µΩ·cm per at.%, as a mean over directions": {"r²SCAN": 28.0, "PBEsol": 27.9, "RPBE": 28.1, "LAK": 28.1}, "the methods' range, as % of their mean": 1, "that resistivity from the small cell, in r²SCAN": {"relaxed": 28.8}, "the relaxed defect, in r²SCAN": {"nearest atoms' distances from it, Å (and those of their sites in the perfect crystal)": ["2 Si at 1.87 (1.63)"], "largest move of a host atom, Å": 2.45, "its distance from the nearest site, which is Co's, Å": 0.93, "host atoms that moved over 1 Å": ["Co by 2.45 Å, to 2.18 Å from the nearest site, which is Si's"], "swelling of the crystal at a fixed number of sites, Å³, from the stress": 11.6, "Bader charge, e": -0.99, "host atoms' median Bader charges, e": {"Co": -1.17, "Si": 0.58}}, "search": {"starts": 6, "of which ended in this form": 1, "next lowest ends, in r²SCAN": [{"eV higher, in the large cell": 0.07, "nearest atoms": {"Si": 2}, "shortest distance, Å": 1.79}, {"eV higher, in the large cell": 1.13, "nearest atoms": {"Si": 2, "Co": 1}, "shortest distance, Å": 1.79}, {"eV higher, in the small cell": 1.67, "nearest atoms": {"Co": 1, "Si": 4}, "shortest distance, Å": 1.97}]}, "doubts": ["Some of these results are doubtful; see the notes after them."], "notes_on_the_results": {"doubts": ["A host atom has moved 2.45 Å from its site, so the method is less reliable for it."]}}, {"defect": "F bound to a vacancy on the Co site", "the added resistivity in the dilute limit, in µΩ·cm per at.%, as a mean over directions": {"r²SCAN": 21.6, "PBEsol": 21.2, "RPBE": 21.5, "LAK": 22.2}, "the methods' range, as % of their mean": 5, "that resistivity from the small cell, in r²SCAN": {"relaxed": 21.8, "with the host's atoms left on their sites": 17.0}, "the relaxed defect, in r²SCAN": {"nearest atoms' distances from it, Å (and those of their sites in the perfect crystal)": ["2 Si at 1.84 (1.59)"], "largest move of a host atom, Å": 0.28, "distance from the site's middle, Å": 1.0, "swelling of the crystal at a fixed number of sites, Å³, from the stress": 7.4, "Bader charge, e": -1.0, "host atoms' median Bader charges, e": {"Co": -1.17, "Si": 0.58}}, "search": {"starts": 6, "of which ended in this form": 5, "next lowest ends, in r²SCAN": [{"eV higher, in the large cell": 0.04, "nearest atoms": {"Si": 1}, "shortest distance, Å": 1.73}]}}, {"defect": "F bound to a vacancy on the Si site", "the added resistivity in the dilute limit, in µΩ·cm per at.%, as a mean over directions": {"r²SCAN": 17.7, "PBEsol": 17.6, "RPBE": 18.0, "LAK": 17.8}, "the methods' range, as % of their mean": 2, "that resistivity from the small cell, in r²SCAN": {"relaxed": 17.4, "with the host's atoms left on their sites": 15.8}, "the relaxed defect, in r²SCAN": {"nearest atoms' distances from it, Å (and those of their sites in the perfect crystal)": ["1 Si at 1.75 (1.60)", "2 Co at 2.01 (1.90)"], "largest move of a host atom, Å": 0.15, "distance from the site's middle, Å": 1.06, "swelling of the crystal at a fixed number of sites, Å³, from the stress": 4.0, "Bader charge, e": -0.88, "host atoms' median Bader charges, e": {"Co": -1.16, "Si": 0.58}}, "search": {"starts": 6, "of which ended in this form": 4, "next lowest ends, in r²SCAN": [{"eV higher, in the large cell": 0.07, "nearest atoms": {"Co": 4, "Si": 6}, "shortest distance, Å": 2.25}]}}], "where it sits": {"about": "Each place's energy over the lowest one's, in eV, with any host atom that it replaces returned to the crystal. Vibrations are left out, and this doesn't say how much dissolves. The energies depend on the host's chemical potentials, and are given at the two outer bounds, where one of its own point defects costs nothing. A compound that forms a second phase first can stop an eV or more short of either. A functional is left out if those defects lack it, or if in it they would form by themselves. A place that is lowest at both bounds is lowest at any composition, and otherwise these don't settle it.", "at the bound that is rich in Co": {"as an extra atom that has pushed Co off its site": {"r²SCAN": 0.0, "PBEsol": 0.0, "RPBE": 0.0}, "bound to a vacancy on the Co site": {"r²SCAN": 0.21, "PBEsol": 0.18, "RPBE": 0.23}, "bound to a vacancy on the Si site": {"r²SCAN": 0.97, "PBEsol": 1.12, "RPBE": 0.69}}, "at the bound that is rich in Si": {"as an extra atom that has pushed Co off its site": {"r²SCAN": 0.73, "PBEsol": 0.68, "RPBE": 0.67}, "bound to a vacancy on the Co site": {"r²SCAN": 0.0, "PBEsol": 0.0, "RPBE": 0.0}, "bound to a vacancy on the Si site": {"r²SCAN": 2.16, "PBEsol": 2.22, "RPBE": 1.82}}, "halfway between those": {"as an extra atom that has pushed Co off its site": {"r²SCAN": 0.26, "PBEsol": 0.25, "RPBE": 0.22}, "bound to a vacancy on the Co site": {"r²SCAN": 0.0, "PBEsol": 0.0, "RPBE": 0.0}, "bound to a vacancy on the Si site": {"r²SCAN": 1.46, "PBEsol": 1.58, "RPBE": 1.14}}}, "series": ["The resistivity of F between the sites in conductors for wiring", "The resistivity of foreign atoms between the sites of CoSi2", "The resistivity of F in place of an atom in conductors for wiring", "The resistivity of foreign atoms on the Co site of CoSi2", "The resistivity of foreign atoms on the Si site of CoSi2"], "structures, in r²SCAN": {"crystal": {"primitive vectors, Å": [[0.0, 2.658, 2.658], [2.658, 0.0, 2.658], [2.658, 2.658, 0.0]], "atoms, Å": ["Co 0 0 0", "Si 1.329 1.329 1.329", "Si 3.987 3.987 3.987"], "supercell, in primitive vectors": [[4, 0, 0], [0, 4, 0], [0, 0, 4]]}, "F as an extra atom that has pushed Co off its site": {"place in the crystal, Å": [2.658, 3.302, -0.676], "nearest atoms, from there": ["F 0 0 0", "Si -1.447 0.841 -0.824", "Si 1.447 0.841 -0.824", "Si 1.462 -2.129 -0.792", "Si -1.462 -2.129 -0.792", "Si 1.497 0.846 2.139", "Si -1.497 0.846 2.139", "Co 0 2.074 -2.048", "Co 0 -0.633 3.126", "Si -1.426 -2.074 2.034", "Si 1.426 -2.074 2.034", "Co -2.625 -0.647 -1.963", "Co 2.625 -0.647 -1.963", "Co 2.621 1.985 0.664", "Co -2.621 1.985 0.664", "Si -1.32 0.694 -3.355", "Si 1.32 0.694 -3.355", "Si -1.315 3.381 -0.665", "Si 1.315 3.381 -0.665", "Co 0 -3.288 -1.974", "Co 0 1.956 3.367", "Si 1.33 -1.977 -3.359", "Si -1.33 -1.977 -3.359", "Si -4.02 0.678 -0.653", "Si 4.02 0.678 -0.653", "Si 1.32 3.374 2.017", "Si -1.32 3.374 2.017"]}, "F bound to a vacancy on the Co site": {"place in the crystal, Å": [0.0, 0.0, 0.0], "nearest atoms, from there": ["F -0.708 0.708 0", "Si 1.329 -1.329 -1.302", "Si 1.329 -1.329 1.302", "Si 1.471 1.421 1.45", "Si -1.421 -1.471 1.45", "Si 1.471 1.421 -1.45", "Si -1.421 -1.471 -1.45", "Si -1.503 1.503 -1.46", "Si -1.503 1.503 1.46", "Co -2.628 -0.004 -2.622", "Co 0.004 2.628 -2.622", "Co 0.004 2.628 2.622", "Co -2.628 -0.004 2.622", "Co 2.635 2.632 0", "Co -2.632 -2.635 0", "Co 2.641 -0.013 2.647", "Co 0.013 -2.641 2.647", "Co 0.013 -2.641 -2.647", "Co 2.641 -0.013 -2.647", "Co 2.648 -2.648 0", "Co -2.737 2.737 0", "Si 3.998 -1.338 -1.334", "Si 1.338 -3.998 -1.334", "Si 3.998 -1.338 1.334", "Si 1.338 -3.998 1.334", "Si 1.339 -1.339 4.006", "Si 1.339 -1.339 -4.006"]}, "F bound to a vacancy on the Si site": {"place in the crystal, Å": [1.329, 1.329, 1.329], "nearest atoms, from there": ["F 0 1.058 0", "Co -1.301 -1.306 -1.301", "Co 1.301 -1.306 1.301", "Co 1.414 1.283 -1.414", "Co -1.414 1.283 1.414", "Si 0 -2.673 0", "Si -0.01 -0.028 2.725", "Si -2.725 -0.028 0.01", "Si 2.725 -0.028 -0.01", "Si 0.01 -0.028 -2.725", "Si 0 2.811 0", "Si 2.64 0.014 2.64", "Si -2.64 0.014 -2.64", "Si -2.65 -2.646 0.017", "Si -0.017 -2.646 2.65", "Si 0.017 -2.646 -2.65", "Si 2.65 -2.646 -0.017", "Si 2.691 2.659 -0.025", "Si 0.025 2.659 -2.691", "Si -0.025 2.659 2.691", "Si -2.691 2.659 0.025", "Si -2.698 -0.016 2.698", "Si 2.698 -0.016 -2.698", "Co 1.322 3.944 1.322", "Co -1.322 3.944 -1.322"]}}, "run_times": ["r²SCAN relaxation of the perfect crystal in our DFT code (3 atoms): 4 s on 8 vCPUs (AMD EPYC).", "r²SCAN relaxations from several starts, without symmetry, in our DFT code, 5 runs (81 to 82 atoms): 424 to 1,822 s each on 16 vCPUs (AMD EPYC, Intel Xeon).", "r²SCAN relaxation in our DFT code, 7 runs (192 to 193 atoms): 103 to 469 s each on 16 vCPUs (AMD EPYC, Intel Xeon 6975P-C).", "r²SCAN search for lower electronic states in our DFT code, 3 runs (81 to 82 atoms): 372 to 597 s each on 16 vCPUs (AMD EPYC, Intel Xeon).", "PBEsol stresses of the perfect crystal, for its volume, in our DFT code (3 atoms): 7 s on 8 vCPUs (AMD EPYC).", "PBEsol search for lower electronic states in our DFT code, 3 runs (81 to 82 atoms): 242 to 317 s each on 16 vCPUs (AMD EPYC, Intel Xeon).", "RPBE stresses of the perfect crystal, for its volume, in our DFT code (3 atoms): 8 s on 8 vCPUs (AMD EPYC).", "RPBE search for lower electronic states in our DFT code, 3 runs (81 to 82 atoms): 216 to 352 s each on 16 vCPUs (AMD EPYC, Intel Xeon 6975P-C).", "r²SCAN residual resistivity in our DFT code, 8 runs (81 to 193 atoms): 85 to 416 s each on 16 vCPUs (AMD EPYC, AMD EPYC 9755).", "PBEsol residual resistivity in our DFT code, 3 runs (192 to 193 atoms): 228 to 301 s each on 16 vCPUs (AMD EPYC).", "RPBE residual resistivity in our DFT code, 3 runs (192 to 193 atoms): 209 to 453 s each on 16 vCPUs (AMD EPYC, Intel Xeon 6975P-C).", "LAK stresses of the perfect crystal, for its volume, in our DFT code (3 atoms): 12 s on 8 vCPUs (AMD EPYC).", "LAK residual resistivity in our DFT code, 3 runs (192 to 193 atoms): 304 to 591 s each on 16 vCPUs (AMD EPYC).", "r²SCAN single point on the perfect supercell in our DFT code, 2 runs (81 to 192 atoms): 10 to 12 s each on 16 vCPUs (AMD EPYC).", "PBEsol single point on the perfect supercell in our DFT code (192 atoms): 10 s on 16 vCPUs (AMD EPYC).", "RPBE single point on the perfect supercell in our DFT code (192 atoms): 10 s on 16 vCPUs (AMD EPYC).", "r²SCAN stresses of the perfect crystal, for its volume, in our DFT code (3 atoms): 13 s on 8 vCPUs (AMD EPYC)."]}